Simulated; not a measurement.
{"formula": "Mg3CuGa12", "space_group": "P4/mmm", "property": "plasma frequency and Fermi velocity", "method": {"name": "r²SCAN", "program": "The DFT code and BoltzTraP2 26.3.1", "known_error": "In our tests on 28 metals, its plasma frequencies missed the measured ones by 13% in the median and were mostly too high, most of all in the magnets Fe and FeSn, at 1.7 and 2.6 times the measured."}, "notes": ["BoltzTraP2 interpolated the bands from 3312 irreducible k-points. The sums over the Fermi surface are at 300 K, without spin–orbit coupling. The plasma frequency is Drude's, unscreened. All electrons are taken to have one mean free path λ, which isn't calculated. Correlations that make electrons heavier are left out."], "structure": {"cell": {"a": 4.093, "c": 16.462}, "sites": [["Mg", "1a", 0, 0, 0], ["Mg", "2g", 0, 0, 0.2571], ["Cu", "1b", 0, 0, 0.5], ["Ga", "1c", 0.5, 0.5, 0], ["Ga", "1d", 0.5, 0.5, 0.5], ["Ga", "2h", 0.5, 0.5, 0.2539], ["Ga", "4i", 0, 0.5, 0.1282], ["Ga", "4i", 0, 0.5, 0.3865]], "relaxed_in": "r²SCAN", "starting_structure": "a calculated one from the Alexandria database"}, "values": {"plasma_frequency_eV": 8.62, "rms_fermi_velocity_1e5_m_per_s": 12.6, "resistivity_times_mean_free_path_1e-16_ohm_m2": 8.75, "lowest_plasma_frequency_eV": 7.76, "highest_plasma_frequency_eV": 9.02, "resistivity_times_mean_free_path_along_best_axis_1e-16_ohm_m2": 8.1, "resistivity_times_mean_free_path_along_worst_axis_1e-16_ohm_m2": 10.4}, "ground_state": {"method": "r²SCAN", "program": "dft", "energy_above_hull_meV_per_atom": 110, "magnetic_order": "none"}, "notes_on_the_results": {"notes": ["The plasma frequency is 9.02 eV in the ab plane and 7.76 along c, with a root mean square of 8.62. On their own k-mesh, these sums have 0.31 states per eV and atom at the Fermi level.", "The resistivity times λ is 8.10 × 10⁻¹⁶ Ω m² in the ab plane and 10.4 along c, with a harmonic mean of 8.75."]}, "run_times": {"this_property": ["r²SCAN single point with band energies, 13 runs (16 atoms, 196 k-points): from 7 s (bands at 40 k-points) to 69 s (bands at 1,104 k-points) on 16 vCPUs, summing to 8.2 min.", "BoltzTraP2, band interpolation and Boltzmann transport, 5 runs (16 atoms): from 13 s (13 bands, 40 irreducible k-points) to 23 s (13 bands, 1,248 irreducible k-points) on 4 vCPUs (AMD EPYC), summing to 95 s.", "BoltzTraP2, band interpolation and Boltzmann transport (16 atoms, 13 bands, 3,312 irreducible k-points): 73 s on 32 vCPUs (Intel Xeon).", "Together these used 3.0 vCPU-hours."]}}